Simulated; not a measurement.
{"material": "Cmcm HfGe₂(021) on Pnma Co₂Si(101)", "family": "joints between two conductors", "design": {"substrate": "Co2Si", "film": "HfGe2", "fit": 1}, "method": "One abrupt interface between two stoichiometric slabs in vacuum, at 0 K, with the film strained to the substrate. Indices are on the axes of each space group's standard setting. Each crystal was relaxed beforehand in r²SCAN+rVV10 in VASP. The learned potential PET-MAD ranked its faces and endings, and with D3 chose the arrangement, and but for magnetic metals and some other magnets set the film's thinning and inner displacements and each slab's far face, which DFT holds as they are. r²SCAN+rVV10 in our DFT code (PAW, 480 eV, dipole correction) relaxed up to 6 Å on each side of the interface, and the same atoms of each slab alone, for up to three pairs of endings. The values are those of the pair with the highest work of separation less the cost of its two cuts, which is the potential's less what the bare slabs gain in DFT.", "check_against_measurements": {"summary": "The works were compared with published values for 30 pairs. The 6 pairs of solid elements, whose values rest on estimated surface energies, were 0.27 J/m² off (root mean square), but the 24 of a metal on a carbide, nitride or boride, mostly measured as liquid drops and then raised by 28% (the median by which the solid metals' calculated surface energies exceed their liquids' measured surface tensions), were 1.3 J/m² too high on average, and their differences hardly beat predicting none (1.15 against 1.26 J/m²). The work functions of 41 faces, nearly all of elements, were 0.31 eV off, and 0.11 eV too low on average. Works between other compounds, and the distance, are unchecked. About a fifth of the library was added after this comparison: most of its magnets, ordered alloys and semimetals, every crystal of over 24 atoms, and those with Pr, Nd or a noble gas.", "properties": {"work of separation": {"bar": "missed, with an error in a change of 1.18 J/m², against a bar of 0.45 and 1.44 for predicting no change", "least_change_taken_as_resolved": "1.45 J/m²"}, "contact potential": {"bar": "missed, with an error in a change of 0.41 eV, against a bar of 0.30 and 0.82 for predicting no change", "least_change_taken_as_resolved": "0.45 eV"}}}, "warnings": ["Co₂Si is taken to have no magnetic order, and so has no spin here, whether or not r²SCAN would give it a moment.", "Nothing tests how far the two crystals would react in time, or whether this interface could be grown. Other faces, endings or oxygen contents can give very different values."], "substrate": {"formula": "Co2Si", "space_group": "Pnma", "lattice_lengths_A": [4.798, 3.659, 6.982], "face": "(101)", "cells_in_the_ending": 1, "outer_planes_before_relaxing": "Co, Co₂Si at 0.5 Å, Co at 0.9 Å, Si at 1.2 Å", "on_the_relaxed_bare_face": "each element's outermost atom lies at a depth of 0.0 Å for Co and 0.1 Å for Si", "bare_work_function_eV": 4.98}, "film": {"formula": "HfGe2", "space_group": "Cmcm", "lattice_lengths_A": [3.78, 14.938, 3.733], "face": "(021)", "cells_in_the_ending": 1, "outer_planes_before_relaxing": "Ge, Ge at 0.4 Å, Hf₂ at 1.2 Å, Ge at 2.1 Å", "on_the_relaxed_bare_face": "each element's outermost atom lies at a depth of 0.0 Å for Ge and 1.1 Å for Hf", "note": "The lattice lengths are the unstrained crystal's, and the bare levels the strained film's.", "bare_work_function_eV": 4.69}, "fit": "2 cells of HfGe₂(021) on 2 of Co₂Si(101), with [100] along [010], in 62.0 Å² and 120 atoms; the film is strained by +1.5% and −3.2% in the plane and +1.1% along its normal", "values": {"work_of_separation_J_per_m2": 3.49, "shortest_distance_across_A": 2.25, "contact_potential_eV": -0.29}, "standard_errors": {}, "definitions": {"work_of_separation_J_per_m2": "The energy to part the interface into two relaxed slabs, with the film still strained.", "shortest_distance_across_A": "The shortest distance between an atom of the substrate and one of the film.", "contact_potential_eV": "The film's work function less the substrate's, on the bare faces that join."}, "search": ["the learned potential PET-MAD, with D3's dispersion, relaxed 48 placings of 3 pairs of endings, and has a work of separation of 3.75 J/m² for this one", "Co₂Si ends, before relaxing and in one cell of its face, in Co, Co₂Si at 0.5 Å, Co at 0.9 Å, Si at 1.2 Å", "HfGe₂ ends, before relaxing and in one cell of its face, in Ge, Ge at 0.4 Å, Hf₂ at 1.2 Å, Ge at 2.1 Å"], "other_endings": ["in the same DFT with Co₂Si ending in Si, Co at 0.3 Å, Co₂Si at 0.7 Å, Co at 1.2 Å, which ranks 0.11 J/m² behind: contact potential −0.22 eV and work of separation 3.31 J/m², with a bare work function of 4.91 eV for Co₂Si and Ge–Co nearest across (its joined cell's furthest atom, of Ge, moved 1.13 Å)", "in the same DFT with Co₂Si ending in Co₂Si, Co at 0.5 Å, Si at 0.8 Å, Si at 1.6 Å, which ranks 0.50 J/m² behind: contact potential −0.03 eV and work of separation 3.17 J/m², with a bare work function of 4.73 eV for Co₂Si and Ge–Co nearest across (its joined cell's furthest atom, of Ge, moved 1.92 Å; less sure, for a rearranged joined cell)"], "bonding": "shortest distance across 2.25 Å (Ge–Co, the film's atom first); contacts within 1.17 times their covalent radii and 0.7 Å of both atoms' shortest: Ge–Co 19.4 per nm² at 2.25–2.57 Å, Hf–Co 6.5 per nm² at 2.73–2.85 Å, Hf–Si 3.2 per nm² at 2.89–2.90 Å", "structure": {"cell_A": [[3.659, 0.0, 0.0], [0.0, 16.944, 0.0], [0.0, 0.0, 38.4]], "symbols": "Co Si Co Co Co Si Si Co Co Co Si Co Co Si Co Co Co Si Si Co Co Co Si Co Co Si Co Co Co Si Si Co Co Co Si Co Co Si Co Co Co Si Si Co Co Co Si Co Co Si Co Co Co Si Si Co Co Co Si Co Co Si Co Co Co Si Si Co Co Co Si Co Ge Ge Hf Hf Ge Ge Ge Ge Hf Hf Ge Ge Ge Ge Hf Hf Ge Ge Ge Ge Hf Hf Ge Ge Ge Ge Hf Hf Ge Ge Ge Ge Hf Hf Ge Ge Ge Ge Hf Hf Ge Ge Ge Ge Hf Hf Ge Ge", "substrate_atoms": 72, "positions_from_the_learned_potential_A": [[0.91, 1.48, 7.07], [2.74, 5.41, 7.27], [0.91, 6.7, 7.39], [2.75, 0.11, 7.45], [0.91, 4.08, 7.63], [2.74, 2.57, 7.79], [0.92, 0.01, 8.8], [2.74, 6.84, 9.12], [0.91, 2.36, 9.35], [2.74, 4.2, 9.4], [0.92, 5.53, 9.54], [2.74, 0.71, 9.93], [0.91, 7.47, 10.8], [2.74, 2.67, 11.11], [0.91, 3.98, 11.25], [2.74, 5.8, 11.31], [0.92, 1.37, 11.59], [2.74, 8.1, 11.94], [0.94, 5.79, 12.68], [2.78, 4.07, 13.02], [0.92, 8.1, 13.31], [2.76, 1.46, 13.34], [0.95, 2.79, 13.48], [2.78, 6.41, 13.85], [1.03, 4.73, 14.72], [2.76, 8.38, 15.02], [0.93, 1.25, 15.19], [2.86, 3.07, 15.23], [0.97, 7.06, 15.49], [2.91, 5.39, 15.89], [1.09, 3.06, 16.63], [2.75, 1.34, 16.95], [1.15, 5.37, 17.29], [2.82, 7.28, 17.29], [0.88, 0.06, 17.23], [2.97, 3.65, 17.76], [0.91, 9.95, 7.07], [2.74, 13.88, 7.27], [0.91, 15.17, 7.39], [2.75, 8.58, 7.45], [0.91, 12.56, 7.63], [2.74, 11.04, 7.79], [0.92, 8.48, 8.8], [2.74, 15.31, 9.12], [0.91, 10.83, 9.35], [2.74, 12.67, 9.4], [0.92, 14.0, 9.54], [2.74, 9.18, 9.93], [0.91, 15.94, 10.8], [2.74, 11.14, 11.11], [0.91, 12.46, 11.25], [2.74, 14.27, 11.31], [0.92, 9.84, 11.59], [2.74, 16.57, 11.94], [0.89, 14.27, 12.68], [2.71, 12.55, 13.02], [0.9, 16.57, 13.31], [2.73, 9.93, 13.34], [0.88, 11.26, 13.48], [2.7, 14.89, 13.85], [0.79, 13.2, 14.72], [2.73, 16.85, 15.02], [0.9, 9.72, 15.19], [2.62, 11.54, 15.23], [0.85, 15.54, 15.49], [2.58, 13.86, 15.9], [0.74, 11.53, 16.63], [2.74, 9.81, 16.94], [0.68, 13.84, 17.29], [2.66, 15.75, 17.3], [0.95, 8.54, 17.23], [2.52, 12.11, 17.76], [1.82, 9.08, 31.33], [1.82, 12.99, 31.09], [3.65, 7.26, 30.11], [3.65, 10.88, 29.97], [3.65, 13.69, 29.41], [1.82, 8.87, 28.84], [1.82, 11.3, 28.0], [3.65, 6.14, 27.55], [3.65, 8.93, 26.81], [3.65, 12.68, 26.56], [1.82, 6.98, 25.87], [1.82, 10.45, 25.49], [1.82, 12.85, 24.58], [3.65, 7.84, 24.19], [0.04, 10.61, 23.48], [1.78, 5.89, 23.24], [1.83, 8.68, 22.49], [1.97, 12.1, 22.09], [3.56, 6.06, 21.24], [0.03, 9.58, 20.76], [0.24, 12.39, 20.1], [1.68, 7.6, 19.88], [1.97, 10.35, 19.12], [2.31, 14.11, 18.82], [3.65, 0.61, 31.33], [3.65, 4.52, 31.09], [1.82, 15.73, 30.11], [1.82, 2.41, 29.97], [1.82, 5.22, 29.41], [3.65, 0.4, 28.84], [3.65, 2.83, 28.0], [1.82, 14.61, 27.55], [1.82, 0.46, 26.81], [1.82, 4.21, 26.56], [3.65, 15.45, 25.87], [3.65, 1.97, 25.49], [3.65, 4.38, 24.58], [1.82, 16.32, 24.19], [1.77, 2.14, 23.48], [0.03, 14.37, 23.24], [3.64, 0.21, 22.49], [3.51, 3.62, 22.09], [1.9, 14.54, 21.24], [1.79, 1.12, 20.76], [1.58, 3.92, 20.11], [0.12, 16.08, 19.87], [3.5, 1.89, 19.12], [3.17, 5.65, 18.82]], "relaxed_positions_A": [[0.91, 1.48, 7.07], [2.74, 5.41, 7.27], [0.91, 6.7, 7.39], [2.75, 0.11, 7.45], [0.91, 4.08, 7.63], [2.74, 2.57, 7.79], [0.92, 0.01, 8.8], [2.74, 6.84, 9.12], [0.91, 2.36, 9.35], [2.74, 4.2, 9.4], [0.92, 5.53, 9.54], [2.74, 0.71, 9.93], [0.91, 7.47, 10.8], [2.74, 2.67, 11.11], [0.91, 3.98, 11.25], [2.74, 5.8, 11.31], [0.92, 1.37, 11.59], [2.74, 8.1, 11.94], [0.94, 5.79, 12.69], [2.78, 4.08, 13.02], [0.93, 8.1, 13.32], [2.77, 1.46, 13.34], [0.95, 2.79, 13.5], [2.79, 6.43, 13.85], [1.04, 4.74, 14.73], [2.77, 8.4, 15.03], [0.92, 1.26, 15.2], [2.88, 3.09, 15.25], [0.98, 7.07, 15.52], [2.9, 5.4, 15.91], [1.1, 3.04, 16.67], [2.75, 1.34, 16.96], [1.15, 5.35, 17.3], [2.8, 7.29, 17.31], [0.89, 0.07, 17.28], [2.98, 3.66, 17.78], [0.91, 9.95, 7.07], [2.74, 13.88, 7.27], [0.91, 15.17, 7.39], [2.75, 8.58, 7.45], [0.91, 12.56, 7.63], [2.74, 11.04, 7.79], [0.92, 8.48, 8.8], [2.74, 15.31, 9.12], [0.91, 10.83, 9.35], [2.74, 12.67, 9.4], [0.92, 14.0, 9.54], [2.74, 9.18, 9.93], [0.91, 15.94, 10.8], [2.74, 11.14, 11.11], [0.91, 12.46, 11.25], [2.74, 14.27, 11.31], [0.92, 9.84, 11.59], [2.74, 16.57, 11.94], [0.88, 14.27, 12.69], [2.71, 12.55, 13.02], [0.9, 16.57, 13.32], [2.72, 9.94, 13.34], [0.88, 11.26, 13.5], [2.7, 14.9, 13.85], [0.79, 13.21, 14.73], [2.72, 16.87, 15.03], [0.91, 9.73, 15.19], [2.61, 11.56, 15.25], [0.85, 15.54, 15.52], [2.58, 13.87, 15.91], [0.73, 11.51, 16.67], [2.74, 9.81, 16.95], [0.68, 13.82, 17.3], [2.69, 15.76, 17.31], [0.93, 8.55, 17.28], [2.51, 12.13, 17.78], [1.83, 9.17, 31.39], [1.83, 13.08, 31.15], [3.65, 7.35, 30.17], [3.65, 10.97, 30.03], [3.65, 13.78, 29.47], [1.82, 8.97, 28.9], [1.82, 11.39, 28.06], [3.66, 6.23, 27.61], [3.65, 9.02, 26.87], [3.65, 12.78, 26.62], [1.82, 7.07, 25.93], [1.82, 10.54, 25.55], [1.82, 12.94, 24.64], [3.65, 7.93, 24.25], [0.04, 10.7, 23.53], [1.79, 5.97, 23.3], [1.84, 8.75, 22.55], [1.95, 12.17, 22.14], [3.57, 6.11, 21.27], [0.03, 9.63, 20.82], [0.22, 12.41, 20.12], [1.71, 7.64, 19.91], [2.0, 10.38, 19.15], [2.3, 14.13, 18.83], [3.66, 0.7, 31.39], [3.66, 4.61, 31.15], [1.82, 15.82, 30.17], [1.82, 2.5, 30.03], [1.82, 5.31, 29.47], [3.65, 0.49, 28.9], [3.65, 2.92, 28.06], [1.83, 14.7, 27.61], [1.82, 0.55, 26.87], [1.82, 4.3, 26.62], [3.65, 15.55, 25.93], [3.65, 2.07, 25.55], [3.65, 4.47, 24.64], [1.82, 16.41, 24.25], [1.78, 2.23, 23.53], [0.03, 14.44, 23.3], [3.64, 0.28, 22.55], [3.52, 3.7, 22.14], [1.91, 14.58, 21.27], [1.78, 1.16, 20.82], [1.6, 3.94, 20.12], [0.1, 16.11, 19.92], [3.48, 1.91, 19.15], [3.19, 5.66, 18.83]], "largest_force_eV_per_A": 0.016}, "notes_on_the_results": {"warnings": ["Co₂Si relaxed to a volume 6% under that of the measured structure from which it started."]}, "run_times": ["structure search with the learned potential PET-MAD and D3 (120 atoms): 281 s on 16 vCPUs (Intel Xeon).", "r²SCAN+rVV10 relaxation of a slab in our DFT code, 7 runs (48 to 120 atoms): 107 to 1,206 s each on 16 vCPUs (AMD EPYC).", "r²SCAN+rVV10 single point of a slab in our DFT code, 7 runs (48 to 120 atoms): 71 to 544 s each on 16 vCPUs (AMD EPYC, Intel Xeon)."]}